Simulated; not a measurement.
{"formula": "Fe2Si3", "space_group": "P-3m1", "property": "Mössbauer parameters", "of": {"nucleus": "57Fe"}, "method": {"name": "r²SCAN", "program": "dft", "known_error": "In our tests its isomer shifts missed 37 measured ones by 0.07 mm/s on average, and its splittings were typically a quarter off, but far more in FeSi, FeP and FeSe and where d orbitals are nearly degenerate."}, "notes": ["The parameters are for atoms at rest. Velocities are for the γ ray of 14.41 keV. The splitting has the sign of eQVzz, for the excited level's tabulated quadrupole moment Q of +160 mb (Stone, IAEA, INDC(NDS)-0833, 2021).", "The isomer shift is against α-iron, at room temperature, from the density at the nucleus by a straight line that is fitted to the measured shifts of 37 sites.", "The remaining notes are on the crystal's structure and ground state.", "r²SCAN puts the magnetic metals Cr, Fe and Co too low in energy beside many of their compounds, so one that has been made can seem unstable, most of all where that element is among its competing phases."], "values": {"sites": {"Fe": {"isomer_shift_mm_per_s": 0.06, "quadrupole_splitting_mm_per_s": 0.12, "Vzz_1e21_V_per_m2": 0.73, "asymmetry": 0, "Vzz_axis": "along c (towards a neighbouring Si)"}}}, "structure": {"cell": {"a": 3.807, "c": 4.634}, "sites": [["Fe", "2d", "1/3", "2/3", 0.1513], ["Si", "1a", 0, 0, 0], ["Si", "2d", "1/3", "2/3", 0.6417]], "relaxed_in": "r²SCAN", "starting_structure": "a calculated one from the Alexandria database"}, "ground_state": {"method": "r²SCAN", "program": "dft", "energy_above_hull_meV_per_atom": 107, "magnetic_order": "none"}, "notes_on_the_results": {"notes": ["By Löwdin's projections, Fe's d orbitals hold 7.26 electrons, and dxy + dx²−y² − (dxz + dyz)/2 − dz² is +0.03, with z along the axis of Vzz. These counts move charge from anions to cations, so they compare only between sites with like neighbours, and to about 0.03 electron. A positive imbalance makes Vzz more positive, but uneven p orbitals, which aren't counted, often outweigh it.", "The remaining notes are on the crystal's structure and ground state.", "Another structure of this formula, one built by analogy with a form of Ru₂Si₃, in space group Pbcn, lies 27 meV per atom below the crystal."]}, "run_times": {"this_property": ["r²SCAN single point with electric field gradients (5 atoms, 7,776 k-points): 8 s on 16 vCPUs (AMD EPYC).", "r²SCAN single point with electric field gradients (5 atoms, 3,888 k-points): 17 s on 4 vCPUs (AMD EPYC).", "r²SCAN single point (5 atoms, 1,859 k-points): 11 s on 4 vCPUs (AMD EPYC).", "Together these used 4.0 vCPU-minutes."]}}